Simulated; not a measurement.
{"material": "amorphous SiO₂/largely crystalline HfO₂ with an oxide layer of 75% Ta and 25% Sr", "family": "dipole layers between amorphous silica and largely crystalline hafnia", "design": {"dopant": "Ta", "codopant": "Sr", "share": 25}, "added_cations_1e14_per_cm2": {"Sr": 1.81, "Ta": 5.44}, "method": "Learned potentials made this structure. NEP89 quenched the two films, and PET-MAD relaxed them, and then, with every mass set to 25 u, melted the middle of the stack at 5000 K, held it at 3200 K for 4.5 ps, cooled it to 1400 K in 9 ps and then to 100 K, and relaxed it. r²SCAN at 500 eV (PAW, Γ point, dipole correction) then relaxed it for up to 12 steps, towards 0.12 eV/Å. Atoms tagged 0 stayed where the potentials put them, and those tagged 2 moved as one body. The undoped stacks' and crystalline oxides' values were calculated beforehand in the DFT code, with the same PAW files. A threshold shift is the vacuum step of a blank, which is the same stack with a layer of HfO₂, less this stack's.", "check_against_measurements": "This method missed its check: for six elements, differences between mean shifts were 0.32 V off, where 0.25 was allowed and predicting no change gives 0.44. That supports a large change's direction, and not its size. The other quantities are unchecked. Measured with Sr alone, in other stacks: the most negative of five caps of unknown dose (Kirsch et al., Applied Physics Letters, 2008), whose shifts were 0.25 to 0.6 V in size (Sivasubramani et al., VLSI Symposium 2007).", "limits": "There is no silicon channel, gate metal or fixed charge, and the layer was put at the interface by hand. The potentials have no explicit long-range electrostatics. PET-MAD's energies favour large dipoles more than r²SCAN's do, so it probably exaggerates differences between layers. The slab's free faces can set its gap. The melt's height is fixed by an assumed volume for each oxide, which the added thickness mostly repeats.", "note": "This is one small glass. Its step scatters from glass to glass by 0.6 to 1.2 V, depending on the layer, so only the mean of many is a prediction. A state's shares are as the DFT code divides it among the atoms, and another division would give other shares.", "zero_of_the_shifts": "The blank only adds HfO₂ to HfO₂, which should shift nothing, yet its vacuum step lies 0.26 ± 0.05 V from that of the stack with no layer, for an unknown cause. So the zero of these shifts is unsure by about that much, and those from the blank were mostly more negative than the measured ones.", "threshold_shift_of_all_cells_V": {"mean": -0.465, "standard_error": 0.065, "cells": 127, "mean_from_the_stack_with_no_layer": -0.205}, "r2SCAN": {"vacuum_step_hafnia_less_silica_eV": -1.021, "slab_gap_eV": 3.166, "highest_filled_state_shares": {"O": 0.94, "Si": 0.0, "Hf": 0.04, "Sr": 0.02, "Ta": 0.0}, "lowest_empty_state_shares": {"O": 0.34, "Si": 0.01, "Hf": 0.03, "Sr": 0.0, "Ta": 0.62}, "threshold_shift_V": -0.275, "largest_force_left_eV_per_angstrom": 0.054, "dopants": {"Sr": {"effective_coordination_number": 5.2, "oxygen_bond_angstrom": 2.541, "share_of_its_oxygens_on_Si": 0.27, "share_of_its_oxygens_on_Hf": 0.73}, "Ta": {"effective_coordination_number": 5.15, "oxygen_bond_angstrom": 1.944, "share_of_its_oxygens_on_Si": 0.39, "share_of_its_oxygens_on_Hf": 0.35}}, "Si_O_Si_bridges": 43, "oxygens_on_one_Si": 10, "O_O_bonds": 0}, "structure_from_the_learned_potentials": {"cell_angstrom": [10.5, 10.5, 30.0], "elements": "O O Si O O O O Si O O O Si O O O Si O Si Si O O O O O O O Si O Si Si O O O Si O O Si O Si O Si O O O O Si O O Si O Si O O O O Si O O Si O O Si Si O O Si Si O Si Si O O O O Hf O O O O O O O O O Hf Hf O Hf Hf O O Hf O Hf O O O Hf O Hf Hf O O O O O O Hf Hf O O O Hf Hf O O Hf O Hf O O Hf O O O Hf O O O O Hf Hf O Hf O O O Hf O O O O Hf Hf Sr Sr O O Ta O Ta Ta Ta O O O O O O O O O O O Ta O O Ta O", "tags": "1000100110000110010010110010011010101111100110011111001110000100111100112212111222122212111221121121212122212211121212112222122111122211211121211111111111111111111111111", "positions_angstrom": [[6.511, 9.024, 10.175], [10.329, 9.98, 5.722], [3.38, 1.358, 6.425], [6.757, 5.049, 8.619], [0.632, 9.45, 10.292], [6.169, 8.656, 5.922], [4.841, 9.188, 8.104], [3.686, 8.977, 12.149], [5.826, 5.137, 11.133], [3.032, 5.545, 5.497], [8.821, 7.913, 5.798], [7.364, 7.682, 6.465], [7.902, 3.769, 6.65], [8.852, 7.757, 10.376], [3.398, 2.108, 10.853], [0.332, 0.782, 6.54], [10.494, 8.426, 7.83], [4.218, 2.033, 9.437], [10.331, 9.633, 8.919], [9.469, 2.91, 8.646], [9.112, 5.235, 10.276], [4.723, 3.605, 9.246], [3.336, 2.515, 16.593], [5.228, 0.769, 9.725], [10.488, 4.592, 6.942], [1.016, 7.548, 5.531], [9.932, 3.877, 9.892], [3.54, 8.05, 6.159], [9.413, 3.357, 7.085], [6.718, 5.273, 12.478], [1.159, 3.337, 15.279], [0.295, 0.471, 8.144], [9.626, 2.985, 11.231], [10.304, 8.426, 6.2], [7.442, 3.843, 12.808], [1.853, 0.997, 6.104], [0.932, 9.793, 11.834], [5.872, 5.733, 13.787], [3.074, 1.301, 12.212], [7.835, 6.397, 12.285], [8.071, 2.736, 11.741], [9.912, 2.078, 6.218], [6.963, 6.157, 6.161], [7.094, 2.975, 10.426], [0.887, 4.479, 9.428], [3.625, 4.202, 6.263], [1.872, 6.428, 7.662], [10.127, 9.866, 12.783], [7.858, 8.592, 9.427], [4.006, 8.94, 10.562], [6.127, 4.186, 9.846], [8.135, 1.302, 12.494], [3.558, 1.579, 8.032], [3.666, 2.724, 5.573], [9.698, 5.047, 14.542], [5.128, 9.644, 9.619], [4.032, 0.024, 12.559], [4.324, 0.111, 5.958], [2.386, 6.914, 6.178], [5.187, 4.408, 6.63], [7.48, 7.823, 8.065], [5.21, 7.169, 14.308], [4.714, 9.126, 6.503], [2.556, 3.998, 7.486], [4.498, 7.929, 13.063], [9.126, 6.49, 11.312], [10.093, 3.66, 15.311], [9.377, 2.508, 14.4], [6.7, 4.818, 7.007], [1.29, 4.928, 7.898], [10.42, 6.638, 12.277], [8.744, 9.907, 9.14], [6.39, 5.698, 24.439], [1.14, 8.452, 22.678], [3.095, 3.202, 18.668], [1.131, 5.724, 22.487], [9.176, 7.821, 14.527], [8.393, 7.378, 19.309], [2.939, 7.01, 20.631], [4.644, 8.454, 22.667], [4.642, 0.479, 22.482], [6.39, 0.448, 24.434], [9.923, 8.904, 16.935], [2.887, 5.7, 24.433], [9.892, 9.572, 22.976], [8.138, 1.735, 24.071], [2.74, 4.5, 20.495], [8.139, 6.984, 24.069], [1.13, 0.751, 20.175], [2.883, 1.823, 20.377], [2.875, 0.038, 15.849], [4.64, 1.737, 24.065], [4.638, 3.203, 22.676], [4.613, 0.698, 20.356], [8.261, 1.869, 18.753], [9.89, 8.137, 24.503], [6.394, 2.8, 16.971], [8.329, 0.768, 20.446], [6.388, 8.139, 24.49], [4.63, 5.82, 20.291], [4.639, 6.989, 24.06], [1.547, 10.116, 18.408], [6.387, 2.889, 24.5], [6.404, 1.729, 20.535], [1.136, 3.2, 22.676], [9.887, 5.695, 24.439], [8.146, 8.449, 22.678], [9.944, 7.028, 17.995], [9.885, 4.319, 22.969], [9.886, 2.887, 24.496], [4.812, 4.421, 18.851], [9.842, 4.772, 20.881], [7.954, 5.738, 20.427], [2.886, 4.32, 22.969], [9.896, 9.981, 20.746], [2.893, 8.139, 24.49], [2.89, 8.486, 19.211], [9.893, 0.446, 24.448], [9.793, 3.327, 18.843], [6.305, 6.963, 20.647], [2.887, 2.888, 24.496], [2.893, 9.571, 22.965], [8.145, 0.473, 22.491], [4.641, 5.724, 22.483], [8.186, 6.805, 16.771], [1.138, 1.735, 24.068], [2.894, 0.447, 24.432], [2.442, 8.052, 17.158], [4.644, 9.75, 18.919], [6.62, 9.729, 20.706], [6.432, 3.073, 18.918], [6.39, 4.32, 22.97], [8.136, 3.196, 22.676], [1.136, 6.986, 24.067], [10.003, 2.013, 20.529], [7.967, 4.52, 18.816], [8.137, 5.723, 22.487], [1.205, 5.838, 20.382], [0.192, 5.237, 18.683], [2.805, 9.808, 20.807], [1.135, 0.477, 22.487], [1.202, 8.387, 14.913], [6.396, 9.572, 22.965], [6.329, 8.422, 19.202], [7.274, 4.652, 15.966], [5.349, 0.635, 16.721], [6.391, 8.093, 14.921], [1.549, 0.792, 12.011], [7.991, 8.463, 15.935], [2.676, 4.991, 17.417], [2.292, 1.824, 15.289], [2.469, 6.308, 16.193], [9.313, 0.68, 13.94], [4.26, 6.716, 15.513], [0.517, 0.624, 15.249], [6.363, 4.471, 20.873], [8.16, 10.369, 15.074], [1.136, 2.453, 18.599], [3.128, 2.144, 13.608], [2.086, 8.749, 12.309], [9.473, 3.594, 16.775], [0.887, 7.584, 19.344], [0.48, 6.416, 16.312], [7.033, 9.253, 17.453], [1.25, 9.524, 16.41], [4.644, 7.283, 18.801], [4.664, 1.877, 18.696], [0.189, 6.717, 14.219], [1.954, 5.89, 14.379]]}, "structure_after_r2SCAN": {"cell_angstrom": [10.5, 10.5, 30.0], "elements": "O O Si O O O O Si O O O Si O O O Si O Si Si O O O O O O O Si O Si Si O O O Si O O Si O Si O Si O O O O Si O O Si O Si O O O O Si O O Si O O Si Si O O Si Si O Si Si O O O O Hf O O O O O O O O O Hf Hf O Hf Hf O O Hf O Hf O O O Hf O Hf Hf O O O O O O Hf Hf O O O Hf Hf O O Hf O Hf O O Hf O O O Hf O O O O Hf Hf O Hf O O O Hf O O O O Hf Hf Sr Sr O O Ta O Ta Ta Ta O O O O O O O O O O O Ta O O Ta O", "tags": "1000100110000110010010110010011010101111100110011111001110000100111100112212111222122212111221121121212122212211121212112222122111122211211121211111111111111111111111111", "positions_angstrom": [[6.491, 9.039, 10.169], [10.329, 9.98, 5.722], [3.38, 1.358, 6.425], [6.757, 5.049, 8.619], [0.632, 9.479, 10.28], [6.169, 8.656, 5.922], [4.841, 9.188, 8.104], [3.599, 8.984, 12.088], [5.743, 5.16, 11.094], [3.032, 5.545, 5.497], [8.821, 7.913, 5.798], [7.364, 7.682, 6.465], [7.902, 3.769, 6.65], [8.846, 7.8, 10.33], [3.348, 2.092, 10.802], [0.332, 0.782, 6.54], [10.494, 8.426, 7.83], [4.221, 2.038, 9.427], [10.331, 9.633, 8.919], [9.469, 2.91, 8.646], [9.074, 5.261, 10.172], [4.723, 3.605, 9.246], [3.038, 2.544, 16.456], [5.234, 0.782, 9.719], [10.488, 4.592, 6.942], [1.016, 7.548, 5.531], [9.913, 3.898, 9.878], [3.54, 8.05, 6.159], [9.413, 3.357, 7.085], [6.649, 5.297, 12.426], [0.941, 3.364, 15.005], [0.295, 0.471, 8.144], [9.582, 3.047, 11.237], [10.304, 8.426, 6.2], [7.345, 3.857, 12.744], [1.853, 0.997, 6.104], [0.864, 9.83, 11.83], [5.808, 5.767, 13.732], [3.03, 1.316, 12.177], [7.766, 6.404, 12.173], [8.013, 2.768, 11.692], [9.912, 2.078, 6.218], [6.963, 6.157, 6.161], [7.074, 3.004, 10.364], [0.88, 4.483, 9.424], [3.625, 4.202, 6.263], [1.872, 6.428, 7.662], [10.012, 9.896, 12.7], [7.838, 8.633, 9.408], [3.945, 8.973, 10.507], [6.103, 4.209, 9.832], [8.001, 1.289, 12.336], [3.558, 1.579, 8.032], [3.666, 2.724, 5.573], [9.465, 5.081, 14.416], [5.11, 9.66, 9.614], [3.969, 0.023, 12.52], [4.324, 0.111, 5.958], [2.386, 6.914, 6.178], [5.187, 4.408, 6.63], [7.48, 7.823, 8.065], [5.054, 7.162, 14.226], [4.714, 9.126, 6.503], [2.556, 3.998, 7.486], [4.376, 7.877, 12.944], [9.068, 6.5, 11.222], [9.877, 3.678, 15.136], [9.137, 2.527, 14.249], [6.7, 4.818, 7.007], [1.29, 4.928, 7.898], [10.357, 6.635, 12.174], [8.736, 9.932, 9.099], [6.091, 5.646, 24.203], [0.841, 8.4, 22.442], [2.813, 3.168, 18.515], [0.833, 5.672, 22.251], [8.941, 7.866, 14.36], [8.121, 7.368, 19.14], [2.67, 6.974, 20.415], [4.345, 8.402, 22.43], [4.344, 0.426, 22.246], [6.092, 0.396, 24.198], [9.676, 8.957, 16.759], [2.589, 5.647, 24.197], [9.594, 9.52, 22.74], [7.839, 1.683, 23.835], [2.445, 4.471, 20.297], [7.84, 6.932, 23.832], [0.843, 0.743, 19.989], [2.611, 1.794, 20.191], [2.642, 0.061, 15.639], [4.341, 1.684, 23.829], [4.34, 3.15, 22.44], [4.339, 0.646, 20.132], [7.993, 1.89, 18.562], [9.591, 8.084, 24.267], [6.122, 2.756, 16.767], [8.049, 0.729, 20.22], [6.089, 8.087, 24.254], [4.35, 5.785, 20.068], [4.341, 6.936, 23.824], [1.295, 10.131, 18.199], [6.089, 2.837, 24.264], [6.122, 1.684, 20.319], [0.837, 3.147, 22.439], [9.588, 5.642, 24.203], [7.847, 8.396, 22.442], [9.689, 7.071, 17.834], [9.586, 4.266, 22.732], [9.588, 2.835, 24.26], [4.52, 4.378, 18.645], [9.541, 4.696, 20.634], [7.664, 5.702, 20.195], [2.588, 4.268, 22.732], [9.61, 9.941, 20.503], [2.594, 8.086, 24.254], [2.637, 8.456, 19.012], [9.594, 0.394, 24.212], [9.514, 3.331, 18.686], [6.018, 6.922, 20.43], [2.588, 2.836, 24.26], [2.594, 9.519, 22.729], [7.846, 0.421, 22.254], [4.342, 5.672, 22.247], [7.954, 6.847, 16.6], [0.839, 1.683, 23.832], [2.595, 0.395, 24.196], [2.227, 8.086, 16.963], [4.374, 9.706, 18.689], [6.298, 9.687, 20.493], [6.144, 3.03, 18.714], [6.091, 4.268, 22.734], [7.837, 3.143, 22.44], [0.838, 6.934, 23.831], [9.704, 1.975, 20.353], [7.647, 4.528, 18.55], [7.838, 5.671, 22.251], [0.93, 5.828, 20.173], [-0.127, 5.276, 18.494], [2.527, 9.778, 20.583], [0.836, 0.425, 22.251], [0.949, 8.426, 14.757], [6.098, 9.519, 22.729], [6.054, 8.382, 18.994], [7.07, 4.648, 15.892], [5.118, 0.604, 16.498], [6.146, 8.184, 14.832], [1.487, 0.826, 12.04], [7.793, 8.522, 15.791], [2.371, 5.008, 17.3], [2.082, 1.862, 15.103], [2.261, 6.317, 16.056], [9.12, 0.692, 13.827], [4.081, 6.673, 15.398], [0.287, 0.677, 15.131], [6.084, 4.428, 20.635], [7.911, 10.412, 14.927], [0.842, 2.446, 18.451], [3.114, 2.207, 13.533], [2.009, 8.779, 12.289], [9.29, 3.587, 16.611], [0.633, 7.604, 19.161], [0.264, 6.464, 16.178], [6.834, 9.296, 17.322], [1.027, 9.572, 16.247], [4.374, 7.234, 18.574], [4.38, 1.833, 18.487], [-0.027, 6.75, 14.119], [1.749, 5.927, 14.254]]}, "run_times": ["melt and quench of 2 cells with the learned potential PET-MAD, 64 runs (169 atoms): 2,132 to 3,980 s each on 4 vCPUs (AMD EPYC, Intel Xeon).", "r²SCAN relaxation, 128 runs (169 atoms): 130 to 752 s each on 16 vCPUs (AMD EPYC, Intel Xeon).", "HSE06 single point, 4 runs (169 atoms): 419 to 652 s each on 16 vCPUs (AMD EPYC)."]}